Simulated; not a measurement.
{"formula": "Ce4NiOS6", "space_group": "P6_3mc", "property": "magnetic moments under pressure", "method": {"name": "r²SCAN, from cells of slightly less and more volume with the shape and atoms relaxed, at 0 K", "program": "dft", "known_error": "In our tests of r²SCAN on three strongly magnetic metals, the net moment's fall with pressure was within 12% of the measured one in two of them, but three times too small in YFe₂, and in 29 crystals whose d ln m/d ln V was 1 or more, another meta-GGA found no magnetic order in half, and typically differed by a factor of two in the rest."}, "notes": ["The remaining notes are on the crystal's structure and ground state.", "r²SCAN leaves the 4f electron of trivalent Ce at the Fermi level, which can make an insulator a metal. A partly filled 4f shell has several states in r²SCAN, and a calculation can end in one that is up to 0.1 eV per atom above the lowest.", "Without a U, r²SCAN can turn an insulating sulfide or selenide with moments into a metal, as r²SCAN did GaV₄S₈ in our tests, though most such metals had no gap in HSE06 either.", "r²SCAN can give a metal moments that are too large, or that the real one lacks, and can choose the wrong order."], "caution": "Some of these results are doubtful; see the notes after them.", "values": {"log_moment_slope_with_log_volume": null, "hydrostatic_bulk_modulus_GPa": null}, "structure": {"cell": {"a": 9.133, "c": 6.926}, "sites": [["Ce", "2b", "1/3", "2/3", 0], ["Ce", "6c", 0.1928, 0.8072, 0.4588], ["Ni", "2a", 0, 0, 0.1319], ["O", "2b", "1/3", "2/3", 0.3477], ["S", "6c", 0.1339, 0.8661, 0.0689], ["S", "6c", 0.4684, 0.5316, 0.7363]], "relaxed_in": "r²SCAN", "starting_structure": "a guess, made by putting other elements into another crystal's structure, and relaxing or resizing it with learned potentials"}, "ground_state": {"method": "r²SCAN", "program": "dft", "energy_above_hull_meV_per_atom": 30, "magnetic_order": "ferrimagnetic"}, "notes_on_the_results": {"notes": ["Under pressure the energy jumps in a strained cell, as it does where the electrons end in another state, so no slope is given.", "Its elastic constants didn't settle whether the structure is mechanically stable, and these results are for it with its symmetry kept."]}, "run_times": {"this_property": ["r²SCAN relaxation in a fixed cell, with its SCF unconverged, 3 runs (24 atoms, 252 k-points, spin-polarised): 7.9 to 9.5 min each on 16 vCPUs, summing to 26 min.", "r²SCAN relaxation in a fixed cell, 3 runs (24 atoms, 252 k-points, spin-polarised): from 24 min (6 steps) to 34 min (7 steps) on 32 vCPUs (AMD EPYC), summing to 89 min.", "r²SCAN relaxation in a fixed cell, 2 runs (24 atoms, 252 k-points, spin-polarised, 6 steps): 14 to 16 min each on 16 vCPUs.", "Together these used 62 vCPU-hours."]}}